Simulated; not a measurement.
{"formula": "In3AsTe3", "space_group": "Cm", "property": "surface energy and band edges", "of": {"face": "(1 1 0)", "terminations": ["half a plane of Te, with In at 0.81 Å and As at 1.08 Å beneath it as cut", "half a plane of Te, with Te at 0.92 Å and In at 1.29 Å beneath it as cut"]}, "method": {"name": "r²SCAN+rVV10 on a slab", "program": "dft"}, "notes": ["The cut leaves half of one plane on each side, and a face that ends in a whole plane can have very different values.", "The cut breaks 4.4 In–Te (2.81 to 2.85 Å) and 1.8 In–As (2.66 Å) bonds per nm², for the two new faces together.", "The slab's two sides differ, so its energy and stress are their means, and any pair of numbers is in the order of the terminations.", "The slab is bare and stoichiometric. A learned potential (PET-OMat) chose its cut and starting positions, from which r²SCAN+rVV10 relaxed it, with its middle held.", "The values leave out spin–orbit coupling.", "The remaining notes are on the crystal's structure and ground state.", "The ground state's two gaps alone don't show whether spin–orbit coupling has inverted the bands."], "caution": "Some of these results are doubtful; see the notes after them.", "structure": {"cell": {"a": 14.467, "b": 4.343, "c": 7.574, "beta": 99.51}, "sites": [["In", "2a", 0, 0, 0], ["In", "2a", 0.2426, 0, 0.774], ["In", "2a", 0.4942, 0, 0.5207], ["As", "2a", 0.4293, 0, 0.8245], ["Te", "2a", 0.1902, 0, 0.1027], ["Te", "2a", 0.6894, 0, 0.5347], ["Te", "2a", 0.9116, 0, 0.3126]], "relaxed_in": "r²SCAN+rVV10", "starting_structure": "a calculated one, made by putting other elements into a structure from the Materials Project or the Crystallography Open Database and relaxing it with the learned potential PET-OMat", "slab": {"atoms": 56, "thickness_A": 16.6, "surface_cell": {"a": 7.57, "b": 15.1, "gamma": 80.9}}}, "values": {"mean_surface_energy_J_per_m2": null, "ionisation_energy_eV": null, "electron_affinity_eV": null}, "ground_state": {"method": "r²SCAN+rVV10", "program": "dft", "energy_above_hull_meV_per_atom": 9, "magnetic_order": "none"}, "notes_on_the_results": {"notes": ["More than 3.5 Å below the face, neighbouring atoms move 0.6 Å against each other as the slab relaxes, so it may no longer be a piece of this crystal. So its figures are unreliable, and none is given as a value.", "The remaining notes are on the crystal's structure and ground state.", "In r²SCAN+rVV10, a gap as narrow as this crystal's is often half the real one, or less."], "on_the_method": {"known_error": "None applies, since it gives no value."}}, "run_times": {"this_property": ["The learned potential PET-OMat, first guess at the structure, which DFT may not use (7 atoms): 15 s on 4 vCPUs (AMD EPYC).", "The learned potential PET-OMat, screening and relaxations of candidate slabs, 4 runs (at most 128 atoms): from 56 s (1 face) to 4.3 min (14 faces) on 16 vCPUs, summing to 7.2 min.", "r²SCAN+rVV10 single point, 26 runs: from 15 s (14 atoms, 80 k-points) to 8.9 min (84 atoms, 32 k-points, cell with vacuum) on 16 vCPUs, summing to 54 min.", "r²SCAN+rVV10 single point, 5 runs (7 atoms): from 27 s (126 k-points) to 2.2 min (936 k-points) on 4 vCPUs, summing to 4.1 min.", "r²SCAN+rVV10 relaxation in a fixed cell, 8 runs (cell with vacuum): from 59 s (21 atoms, 18 k-points, 5 steps) to 9.9 min (42 atoms, 25 k-points, 16 steps) on 16 vCPUs (AMD EPYC), summing to 26 min.", "r²SCAN+rVV10 single point with band energies, 2 runs (cell with vacuum): 3.0 min (28 atoms, 78 k-points, bands at 24 k-points) and 4.7 min (42 atoms, 56 k-points, bands at 20 k-points) on 16 vCPUs (AMD EPYC).", "r²SCAN+rVV10 single point with band energies, 2 runs (7 atoms, bands at 1 k-point): 12 s (72 k-points) and 16 s (80 k-points) on 4 vCPUs (AMD EPYC).", "HSE06 single point with band energies, 2 runs (7 atoms, 72 k-points): 30 s (bands at 5 k-points) and 32 s (bands at 1 k-point) on 16 vCPUs (AMD EPYC).", "HSE06 single point, 2 runs (cell with vacuum): 21 min (21 atoms, 15 k-points) and 24 min (28 atoms, 9 k-points) on 16 vCPUs (AMD EPYC).", "Together these used 38 vCPU-hours.", "These runs were for 6 cuts of its faces together."]}}